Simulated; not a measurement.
{"formula": "Ta5RuRh4", "space_group": "P4/mmm", "property": "optical response and colour of a metal", "method": {"name": "r²SCAN", "program": "dft", "known_error": "In our tests on 21 metals, its reflectance near 633 nm missed the measured one by 4 percentage points in the median, but by 19 to 28 in copper, TiN and AuAl₂, and in an earlier test by 38 in VN."}, "notes": ["The spectrum is that of independent particles, without local fields or spin–orbit coupling. The free electrons' damping isn't calculated, but taken as 0.1 eV. The transitions between bands are smeared by 0.1 eV, and their lifetimes, which would smooth peaks and dips, are left out.", "A reflectance is a flat surface's at normal incidence, and the colour is that of its mirror reflection in daylight. They and ε are means over polarisations. The film is free-standing and has that mean ε, and the sunlight is AM1.5G. The sphere is far smaller than the wavelength, and a value for a range is a mean over photon energy.", "The lowest plasmon is taken as the first energy at which ε₁ rises through zero with an ε₂ under 2, or under 5 if that zero is sharp. The strongest peak of energy loss can lie far higher. Over 8 eV ε₁ often grazes zero, so the plasmon can be many eV wide, and another zero could have counted. Its energy hasn't been tested against measurement."], "structure": {"cell": {"a": 2.894, "c": 18.708}, "sites": [["Ta", "1a", 0, 0, 0], ["Ta", "2g", 0, 0, 0.2018], ["Ta", "2g", 0, 0, 0.4042], ["Ru", "1d", 0.5, 0.5, 0.5], ["Rh", "2h", 0.5, 0.5, 0.1011], ["Rh", "2h", 0.5, 0.5, 0.3033]], "relaxed_in": "r²SCAN", "starting_structure": "a calculated one from the Alexandria database"}, "values": {"unscreened_plasma_energy_of_free_electrons_eV": 6.28, "least_unscreened_plasma_energy_over_polarisations_eV": 5.2, "polarisation_of_plasmon_and_onset": "across c", "lowest_plasmon_eV": 10.11, "interband_onset_eV": null, "reflectance_percent": {"450 nm": 56, "550 nm": 56, "633 nm": 53, "650 nm": 52}, "permittivity_at_633_nm": {"ε1": 6.6, "ε2": 25}, "interband_ε2": {"0.5 eV": 81, "0.75 eV": 29, "1 eV": 19, "1.25 eV": 17, "1.5 eV": 16, "2 eV": 25, "3 eV": 21, "5 eV": 13}, "colour_CIELAB": {"L*": 79, "a*": -2, "b*": -1, "C*": 2}, "sunlight_absorbed_by_an_opaque_piece_percent": 37, "daylight_through_a_10_nm_film_percent": 16, "width_of_hyperbolic_range_eV": 0.0, "absorption_of_a_small_sphere_in_water_um2_per_um3": {"400 to 700 nm": 10, "700 to 1350 nm": 6.2}, "mean_interband_ε2_from_800_to_2500_nm": 26}, "ground_state": {"method": "r²SCAN", "program": "dft", "energy_above_hull_meV_per_atom": 58, "magnetic_order": "none"}, "notes_on_the_results": {"notes": ["The free electrons' plasma energy is 6.28 eV (6.8 across c and 5.2 along c). The plasmon is given for light polarised across c, where the crystal conducts best. That polarisation's ε₁ first rises through zero at 1.47 eV, but with an ε₂ of 20 that is too damped to count as a plasmon. The lowest zero that is sharp, or has little loss, is the plasmon at 10.11 eV.", "Up to 8 eV, the mean ε₂ of the transitions between bands has a local peak of 26 at 2.3 eV. For light polarised across c, the ε₂ of the transitions between bands is already over 1 at 0.3 eV, the lowest energy that is looked at, so no onset is given. A clear window, in which it stays under 1 just above the plasmon, is looked for only where the plasmon lies under 5 eV.", "At 633 nm, by axis, ε is 5.9 + 30i across c and 7.8 + 16i along c. Depending on the polarisation, it reflects 57% across c and 44% along c, a contrast of 13 points.", "Between 0.5 and 5 eV, a small sphere of it in water absorbs with its most prominent peak at 1.49 eV, where its cross-section for each volume is 10 μm² per μm³ and ε is −4.7 + 10i for the polarisation that absorbs most. By 5 eV that cross-section has risen further, to 45. The sphere's plasmon needs ε₁ near −3.5 and a small ε₂.", "From 2.34 eV to 4.75 eV, ε₁ is negative for one polarisation and positive for another, and that is the widest of several such stretches. But to count as hyperbolic it has to be larger in size than ε₂ in both, and no such range is 0.05 eV wide. Within that stretch it comes nearest at 3.91 eV, where ε is −4.1 + 13i across c and 4.5 + 15i along c."]}, "run_times": {"this_property": ["r²SCAN single point with independent-particle optics (10 atoms, 484 k-points, 242-point k-mesh for the optics, 177 bands, k·p interpolation between the k-points): 2.6 min on 4 vCPUs (AMD EPYC)."]}}